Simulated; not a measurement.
{"material": "amorphous Ta₃₅Te₆₅ oxide", "nominal_atomic_percent": {"O": 68.5, "Ta": 11.02, "Te": 20.47}, "how_its_cells_were_made": "The learned potential PET-MAD-S 1.6 cooled 6 melts of about 100 atoms (starting temperature 4100 to 4300 K) at 90 to 95 K/ps, with its pressure corrected to DFT's, to 45% of their starting temperature, and then to 300 K in a few ps. VASP, in r²SCAN+rVV10 without spin, then relaxed each glass's atoms and volume at 0 K. Springs kept the hot anions from pairing. So fast a quench leaves more disorder than a real glass has, and the composition may really crystallise or unmix.", "cells": 6, "density": {"method": "The volume that VASP's r²SCAN+rVV10 gave after the learned potential's quench.", "known_error": "It was 4% from the measured density (root mean square) in 45 oxide glasses and dense films.", "g_per_cm3": 6.18}, "thermal_conductivity": {"method": "Calculated by the harmonic theory of Allen and Feldman, in r²SCAN+rVV10 without spin, by our plane-wave PAW DFT code. That relaxed each cell's atoms again at its volume, to 0.003 eV/Å, and found its force constants by perturbation theory, at 500 eV and Γ. They were interpolated to 4×4×4 wavevectors, with the long-ranged forces of the Born charges. A mode's diffusivity sums its couplings to the others by the heat flux, and we gave that sum's delta function a Gaussian's standard deviation of 0.97 to 1 meV, which is four spacings of the lower half of the modes. The modes have Bose–Einstein statistics, and the structure is frozen at every temperature. Anharmonicity, the long free paths of sound waves, any electrons' heat and a film's interfaces are left out.", "known_error": "It usually reads low, and it failed its check on films. For about 55 bulk oxide glasses at room temperature, it gave a median 0.8 of the measured value, and 0.65 to 1.1 for eight in ten. About a quarter of those were measured as diffusivities, which we multiplied by our own heat capacities. For 19 oxide and nitride films the median was 0.8 too, but that range was 0.5 to 1.6, and it predicted the changes between one laboratory's films no better than assuming none. In–Zn and In–Ga–Zn oxides read 0.45 to 0.75, and no oxide of Hf or Zr could be checked. Other temperatures are nearly unchecked, and the cold values can be much lower still, as Si₃N₄'s was at 100 K.", "numerical_tests": "In tests on three to fourteen oxide cells each, other k-points, a higher cutoff or HSE06 moved the value at 300 K by under 2%. Twice the atoms moved Al₂O₃'s by 2%, and SiO₂'s by −1 ± 8%. VASP's force constants, with our own sum, agreed within 3% in two cells.", "cautions": ["Some of these results are doubtful; see the notes after them."], "at_300_k_w_per_m_k": 0.563, "its_standard_error_over_the_cells": 0.007, "by_cell_at_300_k_w_per_m_k": {"1": 0.549, "2": 0.565, "3": 0.573, "4": 0.537, "5": 0.566, "6": 0.585}, "thermal_diffusivity_at_300_k_mm2_per_s": 0.272, "by_temperature_w_per_m_k": {"100 K": 0.307, "150 K": 0.405, "200 K": 0.475, "250 K": 0.526, "300 K": 0.563, "400 K": 0.611, "500 K": 0.638, "600 K": 0.655}, "notes_on_the_results": {"cautions": ["In cells 4 and 6, some interpolated modes away from Γ are imaginary, and are left out."]}}, "minimum_thermal_conductivity": {"method": "Cahill and Pohl's formula, for comparison, with the speeds of sound from Voigt's averages of VASP's r²SCAN+rVV10 elastic constants. For those a learned potential proposed how the ions follow a strain.", "known_error": "For about 75 oxides and nitrides, the value at 300 K was a median 1.0 times the measured one, and 0.7 to 1.6 for eight in ten. Such cells' Young's moduli average about a fifth under the measured ones, so the speeds are probably a tenth low.", "longitudinal_and_transverse_speeds_km_per_s": [3.4, 1.93], "at_300_k_w_per_m_k": 0.63, "at_high_temperature_w_per_m_k": 0.66}, "thermodynamics": {"method": "Our harmonic sums over the same r²SCAN+rVV10 modes of our DFT code, at constant volume.", "known_error": "They weren't checked against measurements. They leave out anharmonicity, expansion, the glass transition and the configurational entropy.", "heat_capacity_j_per_g_k": {"100 K": 0.157, "150 K": 0.222, "200 K": 0.271, "250 K": 0.308, "300 K": 0.335, "400 K": 0.371, "500 K": 0.391, "600 K": 0.404}, "vibrational_entropy_at_300_k_j_per_k_and_mole_of_atoms": 22.4, "zero_point_energy_mev_per_atom": 65.5}, "vibrations": {"method": "Our sums over the same harmonic r²SCAN+rVV10 modes and Allen–Feldman diffusivities of our DFT code, with the cells pooled. A participation ratio is 1 where all atoms share a mode's energy equally.", "known_error": "They weren't checked against measurements. In four cells of various glasses, VASP's wavenumbers agreed within about 5 cm⁻¹ (root mean square). So small a cell describes the lowest band poorly, and overstates a localised mode's participation ratio.", "columns": ["per cent of the modes", "their mean diffusivity in mm²/s", "per cent of the conductivity at 300 K", "their mean participation ratio at Γ", "per cent of the infrared intensity at Γ, by the Born charges of every cell"], "by_wavenumber_per_cm": {"0 to 50": [4.1, 0.549, 10.9, 0.26, 0.3], "50 to 100": [9.6, 0.357, 16.3, 0.29, 1.2], "100 to 150": [9.6, 0.283, 12.7, 0.34, 2.8], "150 to 200": [9.8, 0.249, 11.0, 0.4, 4.1], "200 to 250": [8.9, 0.244, 9.4, 0.4, 6.3], "250 to 300": [7.9, 0.265, 8.7, 0.37, 9.6], "300 to 350": [7.2, 0.276, 7.8, 0.37, 9.3], "350 to 400": [6.7, 0.233, 5.8, 0.3, 6.3], "400 to 450": [5.4, 0.187, 3.5, 0.22, 4.9], "450 to 500": [4.7, 0.147, 2.2, 0.15, 4.7], "500 to 550": [3.4, 0.155, 1.5, 0.11, 6.8], "550 to 600": [3.3, 0.192, 1.6, 0.14, 8.5], "600 to 650": [4.5, 0.224, 2.4, 0.19, 13.8], "650 to 700": [4.1, 0.223, 2.0, 0.19, 10.3], "700 to 750": [2.7, 0.311, 1.6, 0.19, 4.6], "750 to 800": [3.1, 0.286, 1.5, 0.18, 2.8], "800 to 850": [2.1, 0.241, 0.8, 0.13, 1.9], "850 to 900": [1.6, 0.097, 0.2, 0.1, 1.1], "900 to 950": [1.0, 0.048, 0.1, 0.08, 0.7], "950 to 1000": [0.3, 0.03, 0.0, 0.05, 0.2]}}, "dielectric_response": {"method": "Perturbation theory in r²SCAN+rVV10 by our DFT code, on a shifted 2×2×2 mesh, with the ions' part from the harmonic modes at Γ. One soft mode can dominate that part in a cell, so these are medians over every cell.", "known_error": "These weren't themselves checked against measurements. In 356 oxide cells both constants were a median 2% above those of a method in VASP, whose static constant erred by about 25% against measured oxides. That one was 1.6 to 1.8 times too high for five of nine films with much La or Zr, and only 0.4 to 0.6 of the four highest measured constants, those of Nb₂O₅, SrTa₂O₆, LaLuO₃ and a bismuth borate.", "electronic_dielectric_constant": 4.46, "static_dielectric_constant": 21.3, "mean_born_charges_e": {"O": -2.35, "Ta": 6.34, "Te": 4.47}}, "run_times": ["r²SCAN+rVV10 relaxation, perturbation theory with a field and Allen–Feldman sums in our DFT code, 6 runs (98 to 102 atoms): 604 to 924 s each on 16 vCPUs (AMD EPYC, Intel Xeon)."]}